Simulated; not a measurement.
{"formula": "Ca2LaZn4Si4", "space_group": "Immm", "property": "electric field gradients and quadrupole couplings", "method": {"name": "r²SCAN", "program": "dft", "known_error": "In our tests on 74 crystals, 83 quadrupole couplings of various elements lay typically 10% from the measured ones, and within 25% four times in five, though small ones can be far off."}, "notes": ["The gradients are for atoms at rest. Vzz is the tensor's principal value of largest size. A coupling is the size of eQVzz/h, for the isotope's tabulated quadrupole moment Q (Stone, IAEA, INDC(NDS)-0833, 2021). A site's number counts its element's sites in the structure's order."], "caution": "Some of these results are doubtful; see the notes after them.", "values": {"sites": {"Ca": {"Vzz_1e21_V_per_m2": 0.41, "asymmetry": 0.67, "isotope": "43Ca", "quadrupole_coupling_size_MHz": 0.403, "highest_NQR_line_MHz": 0.082}, "La": {"Vzz_1e21_V_per_m2": -2.81, "asymmetry": 0.8, "Vzz_axis": "along a", "isotope": "139La", "quadrupole_coupling_size_MHz": 14.0, "highest_NQR_line_MHz": 2.79}, "Zn1": {"Vzz_1e21_V_per_m2": 5.07, "asymmetry": 0.43, "isotope": "67Zn", "quadrupole_coupling_size_MHz": 14.9, "highest_NQR_line_MHz": 4.34}, "Zn2": {"Vzz_1e21_V_per_m2": -2.78, "asymmetry": 0.44, "isotope": "67Zn", "quadrupole_coupling_size_MHz": 8.2, "highest_NQR_line_MHz": 2.38}, "Si1": {"Vzz_1e21_V_per_m2": -0.25, "asymmetry": 0.99}, "Si2": {"Vzz_1e21_V_per_m2": 2.29, "asymmetry": 0.08}}}, "structure": {"cell": {"a": 4.168, "b": 4.25, "c": 24.757}, "sites": [["Ca", "4i", 0, 0, 0.1474], ["La", "2b", 0, 0.5, 0.5], ["Zn", "4i", 0, 0, 0.4036], ["Zn", "4j", 0.5, 0, 0.2503], ["Si", "4i", 0, 0, 0.3076], ["Si", "4j", 0.5, 0, 0.4521]], "relaxed_in": "r²SCAN", "starting_structure": "a calculated one from the Open Quantum Materials Database"}, "ground_state": {"method": "r²SCAN", "program": "dft", "energy_above_hull_meV_per_atom": 14, "magnetic_order": "none"}, "notes_on_the_results": {"notes": ["At Ca, Zn1, Zn2, Si1 and Si2, a coarser mesh of k-points may change the gradient by up to a quarter, or by 0.04 × 10²¹ V/m² where it is small.", "Where the asymmetry is near 1, Vzz's sign and axis say little."]}, "run_times": {"this_property": ["r²SCAN single point with electric field gradients (11 atoms, 880 k-points): 15 s on 16 vCPUs (AMD EPYC).", "r²SCAN single point with electric field gradients (11 atoms, 400 k-points): 24 s on 4 vCPUs (AMD EPYC).", "Together these used 5.6 vCPU-minutes."]}}